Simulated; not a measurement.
{"formula": "Li2Nb4O11", "space_group": "C2/c", "property": "band gap", "method": {"name": "HSE06, without phonons or spin–orbit coupling, but for the values that name the coupling", "program": "dft"}, "notes": ["Coordinates of k are in the reciprocal axes of the conventional cell."], "values": {"band_gap_eV": 4.13, "gap_type": "indirect", "valence_top_at": "Γ", "conduction_bottom_at": "zone-boundary point k = (0.5, 0.5, −0.5)", "least_direct_gap_eV": 4.37, "least_direct_gap_at": "zone-boundary point k = (0.5, 0.5, −0.5)", "band_gap_with_spin_orbit_eV": 4.11}, "structure": {"cell": {"a": 10.968, "b": 6.156, "c": 12.712, "beta": 106.84}, "sites": [["Li", "8f", 0.1075, 0.2563, 0.5588], ["Nb", "4c", 0.25, 0.25, 0], ["Nb", "4e", 0, 0.617, 0.25], ["Nb", "8f", 0.1755, 0.0749, 0.2486], ["O", "4e", 0, 0.9913, 0.25], ["O", "8f", 0.077, 0.3374, 0.9079], ["O", "8f", 0.1152, 0.3656, 0.2474], ["O", "8f", 0.1576, 0.2532, 0.7206], ["O", "8f", 0.1693, 0.0731, 0.0935], ["O", "8f", 0.2465, 0.0093, 0.4058]], "relaxed_in": "r²SCAN", "starting_structure": "a calculated one from the Materials Project"}, "ground_state": {"method": "r²SCAN", "program": "dft", "energy_above_hull_meV_per_atom": 47, "band_gap_eV": 3.14, "magnetic_order": "none"}, "notes_on_the_results": {"notes": ["The gap with spin–orbit coupling is HSE06's, less the 0.02 eV that the coupling takes from the gap in r²SCAN on this structure."], "on_the_method": {"known_error": "In our tests on 35 oxides of early transition metals to which it gave over 4 eV, HSE06's gap was always wider than the measured one, mostly an edge of absorption, by 1.0 eV on average."}}, "run_times": {"this_property": ["HSE06 single point with band energies (34 atoms, 15 k-points, bands at 6 k-points): 45 s on 16 vCPUs (AMD EPYC).", "r²SCAN+SOC single point with band energies (34 atoms, 30 k-points, with a search for the band edges over many further k-points): 42 s on 16 vCPUs (AMD EPYC).", "Together these used 23 vCPU-minutes.", "Of these, the runs added for a study of the band edges with spin–orbit coupling (methods run: r²SCAN+SOC) used 11 vCPU-minutes.", "A calculation may also rest on runs that weren't added for it."]}}